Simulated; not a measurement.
{"series": "A molecule breaks one of a surface atom's bonds (the etchant: HX; the proton's relay: none; the surface: α-cristobalite SiO₂(101) with 4.9 X per nm²; the site: 1; the bond: to *O (a back bond); the atom's end groups: X₃; the atom's bonds to the solid: 1; the earlier steps: 2 × HX)", "what_changes": "the halogen X", "about": "These values are gathered from the members' own records, and the series may have further members that aren't given here. A pair of members is compared in the methods that have both. The methods disagree on it if two put it in opposite orders, each by more than any stated margin, and it's otherwise too close to tell if one is within that margin. Signs are counted likewise. A percentage is null where the mean size is within the margin. Agreement between methods doesn't show that they're right.", "quantities": [{"quantity": "the barrier from the lowest earlier minimum on the surface to the saddle, in eV", "methods_and_checks": ["Plane-wave PAW DFT on slabs in VASP 6.6.1, with no zero-point terms. A learned potential proposed the structures, r²SCAN+rVV10 converged them, and any other method is a single point on those. Where 17 saddles from the same search were set against experiments, mostly for small molecules on silicon and metals, r²SCAN+rVV10's energy from the gas was off by 0.38 eV on average (70% of their mean size), and too low in 16. Against seven measured activation energies of eliminations from silanes, halodisilanes and germanes in the gas, r²SCAN+rVV10 with zero-point terms was off by 0.18 eV on average (8%), and missed our mark on the changes between like reactions (0.28 eV off, or about 100% of their mean size). On those molecules ωB97M-V (7%) and CCSD(T) (5%) met our marks. The highest step of one atom's removal didn't predict the measured activation energies of eight whole etches of Si and SiO₂, and missed our mark. Three of those, all by halogens or their atoms, had a stage for which no path to a stable product was found, and the other five were off by 0.8 eV on average (about 80%). These checks, and any counts of repeated searches, are from calculations in our DFT code, another code. The quickest 26 of 28 steps that were searched afresh in both codes had the same sort of outcome, though in one a search found only a part of the path. Their r²SCAN+rVV10 barriers and other energies differed by a mean 0.018 eV (under 2%), and by at most 0.05 eV but for two reaction energies (0.13 and 0.28 eV), whose searches probably found different products. The other 2 weren't compared. RPBE has no dispersion term, so can put a state that dispersion binds, as it does a large adsorbed molecule, far too high. The methods' agreement is therefore also counted without it. A value “on a cluster” is a hybrid's on the slab, corrected to the named method on a cluster that is cut from it, and so isn't independent of that hybrid's."], "members": [{"member": "F", "r²SCAN+rVV10": 1.25, "CCSD(T) on a cluster": 1.43, "HSE06-D3(BJ)": 1.28, "rev-vdW-DF2": 1.2, "RPBE": 1.31, "ωB97M-V on a cluster": 1.32}, {"member": "Cl", "r²SCAN+rVV10": 1.47, "CCSD(T) on a cluster": 1.7, "HSE06-D3(BJ)": 1.47, "rev-vdW-DF2": 1.41, "RPBE": 2.01, "ωB97M-V on a cluster": 1.57}], "agreement": {"margin": 0.03, "all methods but CCSD(T) on a cluster and RPBE and ωB97M-V on a cluster": {"on_each_member's_sign": {"agree": 2, "disagree": 0}, "on_each_pair's_order": {"agree": 1, "disagree": 0}}, "all methods": {"on_each_member's_sign": {"agree": 2, "disagree": 0}, "on_each_pair's_order": {"agree": 1, "disagree": 0}}, "HSE06-D3(BJ) against r²SCAN+rVV10": {"on_each_member's_sign": {"agree": 2, "disagree": 0}, "on_each_pair's_order": {"agree": 1, "disagree": 0}, "mean_difference": 0.015, "mean_absolute_difference_as_percent_of_the_mean_size": 1.1, "mean_absolute_difference_in_changes_between_members_as_percent_of_their_mean_size": 13.6}, "rev-vdW-DF2 against r²SCAN+rVV10": {"on_each_member's_sign": {"agree": 2, "disagree": 0}, "on_each_pair's_order": {"agree": 1, "disagree": 0}, "mean_difference": -0.055, "mean_absolute_difference_as_percent_of_the_mean_size": 4.0, "mean_absolute_difference_in_changes_between_members_as_percent_of_their_mean_size": 4.5}, "CCSD(T) on a cluster against r²SCAN+rVV10": {"on_each_member's_sign": {"agree": 2, "disagree": 0}, "on_each_pair's_order": {"agree": 1, "disagree": 0}, "mean_difference": 0.205, "mean_absolute_difference_as_percent_of_the_mean_size": 15.1, "mean_absolute_difference_in_changes_between_members_as_percent_of_their_mean_size": 22.7}, "RPBE against r²SCAN+rVV10": {"on_each_member's_sign": {"agree": 2, "disagree": 0}, "on_each_pair's_order": {"agree": 1, "disagree": 0}, "mean_difference": 0.3, "mean_absolute_difference_as_percent_of_the_mean_size": 22.1, "mean_absolute_difference_in_changes_between_members_as_percent_of_their_mean_size": 218.2}, "ωB97M-V on a cluster against r²SCAN+rVV10": {"on_each_member's_sign": {"agree": 2, "disagree": 0}, "on_each_pair's_order": {"agree": 1, "disagree": 0}, "mean_difference": 0.085, "mean_absolute_difference_as_percent_of_the_mean_size": 6.3, "mean_absolute_difference_in_changes_between_members_as_percent_of_their_mean_size": 13.6}}}, {"quantity": "the largest rise on the whole way from the reactants to the products, any desorption included, in eV", "methods_and_checks": ["Plane-wave PAW DFT on slabs in VASP 6.6.1, with no zero-point terms. A learned potential proposed the structures, r²SCAN+rVV10 converged them, and any other method is a single point on those. Where 17 saddles from the same search were set against experiments, mostly for small molecules on silicon and metals, r²SCAN+rVV10's energy from the gas was off by 0.38 eV on average (70% of their mean size), and too low in 16. Against seven measured activation energies of eliminations from silanes, halodisilanes and germanes in the gas, r²SCAN+rVV10 with zero-point terms was off by 0.18 eV on average (8%), and missed our mark on the changes between like reactions (0.28 eV off, or about 100% of their mean size). On those molecules ωB97M-V (7%) and CCSD(T) (5%) met our marks. The highest step of one atom's removal didn't predict the measured activation energies of eight whole etches of Si and SiO₂, and missed our mark. Three of those, all by halogens or their atoms, had a stage for which no path to a stable product was found, and the other five were off by 0.8 eV on average (about 80%). These checks, and any counts of repeated searches, are from calculations in our DFT code, another code. The quickest 26 of 28 steps that were searched afresh in both codes had the same sort of outcome, though in one a search found only a part of the path. Their r²SCAN+rVV10 barriers and other energies differed by a mean 0.018 eV (under 2%), and by at most 0.05 eV but for two reaction energies (0.13 and 0.28 eV), whose searches probably found different products. The other 2 weren't compared. RPBE has no dispersion term, so can put a state that dispersion binds, as it does a large adsorbed molecule, far too high. The methods' agreement is therefore also counted without it. A value “on a cluster” is a hybrid's on the slab, corrected to the named method on a cluster that is cut from it, and so isn't independent of that hybrid's."], "members": [{"member": "F", "r²SCAN+rVV10": 1.25, "CCSD(T) on a cluster": 1.43, "HSE06-D3(BJ)": 1.28, "rev-vdW-DF2": 1.2, "RPBE": 1.39, "ωB97M-V on a cluster": 1.32}, {"member": "Cl", "r²SCAN+rVV10": 1.47, "CCSD(T) on a cluster": 1.7, "HSE06-D3(BJ)": 1.47, "rev-vdW-DF2": 1.41, "RPBE": 2.06, "ωB97M-V on a cluster": 1.57}], "agreement": {"margin": 0.03, "all methods but CCSD(T) on a cluster and RPBE and ωB97M-V on a cluster": {"on_each_member's_sign": {"agree": 2, "disagree": 0}, "on_each_pair's_order": {"agree": 1, "disagree": 0}}, "all methods": {"on_each_member's_sign": {"agree": 2, "disagree": 0}, "on_each_pair's_order": {"agree": 1, "disagree": 0}}, "HSE06-D3(BJ) against r²SCAN+rVV10": {"on_each_member's_sign": {"agree": 2, "disagree": 0}, "on_each_pair's_order": {"agree": 1, "disagree": 0}, "mean_difference": 0.015, "mean_absolute_difference_as_percent_of_the_mean_size": 1.1, "mean_absolute_difference_in_changes_between_members_as_percent_of_their_mean_size": 13.6}, "rev-vdW-DF2 against r²SCAN+rVV10": {"on_each_member's_sign": {"agree": 2, "disagree": 0}, "on_each_pair's_order": {"agree": 1, "disagree": 0}, "mean_difference": -0.055, "mean_absolute_difference_as_percent_of_the_mean_size": 4.0, "mean_absolute_difference_in_changes_between_members_as_percent_of_their_mean_size": 4.5}, "CCSD(T) on a cluster against r²SCAN+rVV10": {"on_each_member's_sign": {"agree": 2, "disagree": 0}, "on_each_pair's_order": {"agree": 1, "disagree": 0}, "mean_difference": 0.205, "mean_absolute_difference_as_percent_of_the_mean_size": 15.1, "mean_absolute_difference_in_changes_between_members_as_percent_of_their_mean_size": 22.7}, "RPBE against r²SCAN+rVV10": {"on_each_member's_sign": {"agree": 2, "disagree": 0}, "on_each_pair's_order": {"agree": 1, "disagree": 0}, "mean_difference": 0.365, "mean_absolute_difference_as_percent_of_the_mean_size": 26.8, "mean_absolute_difference_in_changes_between_members_as_percent_of_their_mean_size": 204.5}, "ωB97M-V on a cluster against r²SCAN+rVV10": {"on_each_member's_sign": {"agree": 2, "disagree": 0}, "on_each_pair's_order": {"agree": 1, "disagree": 0}, "mean_difference": 0.085, "mean_absolute_difference_as_percent_of_the_mean_size": 6.3, "mean_absolute_difference_in_changes_between_members_as_percent_of_their_mean_size": 13.6}}}, {"quantity": "the saddle's energy from the gas, in eV", "methods_and_checks": ["Plane-wave PAW DFT on slabs in VASP 6.6.1, with no zero-point terms. A learned potential proposed the structures, r²SCAN+rVV10 converged them, and any other method is a single point on those. Where 17 saddles from the same search were set against experiments, mostly for small molecules on silicon and metals, r²SCAN+rVV10's energy from the gas was off by 0.38 eV on average (70% of their mean size), and too low in 16. Against seven measured activation energies of eliminations from silanes, halodisilanes and germanes in the gas, r²SCAN+rVV10 with zero-point terms was off by 0.18 eV on average (8%), and missed our mark on the changes between like reactions (0.28 eV off, or about 100% of their mean size). On those molecules ωB97M-V (7%) and CCSD(T) (5%) met our marks. The highest step of one atom's removal didn't predict the measured activation energies of eight whole etches of Si and SiO₂, and missed our mark. Three of those, all by halogens or their atoms, had a stage for which no path to a stable product was found, and the other five were off by 0.8 eV on average (about 80%). These checks, and any counts of repeated searches, are from calculations in our DFT code, another code. The quickest 26 of 28 steps that were searched afresh in both codes had the same sort of outcome, though in one a search found only a part of the path. Their r²SCAN+rVV10 barriers and other energies differed by a mean 0.018 eV (under 2%), and by at most 0.05 eV but for two reaction energies (0.13 and 0.28 eV), whose searches probably found different products. The other 2 weren't compared. RPBE has no dispersion term, so can put a state that dispersion binds, as it does a large adsorbed molecule, far too high. The methods' agreement is therefore also counted without it. A value “on a cluster” is a hybrid's on the slab, corrected to the named method on a cluster that is cut from it, and so isn't independent of that hybrid's."], "members": [{"member": "F", "r²SCAN+rVV10": 0.81, "CCSD(T) on a cluster": 1.11, "HSE06-D3(BJ)": 0.97, "rev-vdW-DF2": 0.88, "RPBE": 1.39, "ωB97M-V on a cluster": 0.98}, {"member": "Cl", "r²SCAN+rVV10": 1.26, "CCSD(T) on a cluster": 1.48, "HSE06-D3(BJ)": 1.24, "rev-vdW-DF2": 1.2, "RPBE": 2.06, "ωB97M-V on a cluster": 1.34}], "agreement": {"margin": 0.03, "all methods but CCSD(T) on a cluster and RPBE and ωB97M-V on a cluster": {"on_each_member's_sign": {"agree": 2, "disagree": 0}, "on_each_pair's_order": {"agree": 1, "disagree": 0}}, "all methods": {"on_each_member's_sign": {"agree": 2, "disagree": 0}, "on_each_pair's_order": {"agree": 1, "disagree": 0}}, "HSE06-D3(BJ) against r²SCAN+rVV10": {"on_each_member's_sign": {"agree": 2, "disagree": 0}, "on_each_pair's_order": {"agree": 1, "disagree": 0}, "mean_difference": 0.07, "mean_absolute_difference_as_percent_of_the_mean_size": 8.7, "mean_absolute_difference_in_changes_between_members_as_percent_of_their_mean_size": 40.0}, "rev-vdW-DF2 against r²SCAN+rVV10": {"on_each_member's_sign": {"agree": 2, "disagree": 0}, "on_each_pair's_order": {"agree": 1, "disagree": 0}, "mean_difference": 0.005, "mean_absolute_difference_as_percent_of_the_mean_size": 6.3, "mean_absolute_difference_in_changes_between_members_as_percent_of_their_mean_size": 28.9}, "CCSD(T) on a cluster against r²SCAN+rVV10": {"on_each_member's_sign": {"agree": 2, "disagree": 0}, "on_each_pair's_order": {"agree": 1, "disagree": 0}, "mean_difference": 0.26, "mean_absolute_difference_as_percent_of_the_mean_size": 25.1, "mean_absolute_difference_in_changes_between_members_as_percent_of_their_mean_size": 17.8}, "RPBE against r²SCAN+rVV10": {"on_each_member's_sign": {"agree": 2, "disagree": 0}, "on_each_pair's_order": {"agree": 1, "disagree": 0}, "mean_difference": 0.69, "mean_absolute_difference_as_percent_of_the_mean_size": 66.7, "mean_absolute_difference_in_changes_between_members_as_percent_of_their_mean_size": 48.9}, "ωB97M-V on a cluster against r²SCAN+rVV10": {"on_each_member's_sign": {"agree": 2, "disagree": 0}, "on_each_pair's_order": {"agree": 1, "disagree": 0}, "mean_difference": 0.125, "mean_absolute_difference_as_percent_of_the_mean_size": 12.1, "mean_absolute_difference_in_changes_between_members_as_percent_of_their_mean_size": 20.0}}}, {"quantity": "the adsorption energy, in eV", "methods_and_checks": ["Plane-wave PAW DFT on slabs in VASP 6.6.1, with no zero-point terms. A learned potential proposed the structures, r²SCAN+rVV10 converged them, and any other method is a single point on those. Where 17 saddles from the same search were set against experiments, mostly for small molecules on silicon and metals, r²SCAN+rVV10's energy from the gas was off by 0.38 eV on average (70% of their mean size), and too low in 16. Against seven measured activation energies of eliminations from silanes, halodisilanes and germanes in the gas, r²SCAN+rVV10 with zero-point terms was off by 0.18 eV on average (8%), and missed our mark on the changes between like reactions (0.28 eV off, or about 100% of their mean size). On those molecules ωB97M-V (7%) and CCSD(T) (5%) met our marks. The highest step of one atom's removal didn't predict the measured activation energies of eight whole etches of Si and SiO₂, and missed our mark. Three of those, all by halogens or their atoms, had a stage for which no path to a stable product was found, and the other five were off by 0.8 eV on average (about 80%). These checks, and any counts of repeated searches, are from calculations in our DFT code, another code. The quickest 26 of 28 steps that were searched afresh in both codes had the same sort of outcome, though in one a search found only a part of the path. Their r²SCAN+rVV10 barriers and other energies differed by a mean 0.018 eV (under 2%), and by at most 0.05 eV but for two reaction energies (0.13 and 0.28 eV), whose searches probably found different products. The other 2 weren't compared. RPBE has no dispersion term, so can put a state that dispersion binds, as it does a large adsorbed molecule, far too high. The methods' agreement is therefore also counted without it. A value “on a cluster” is a hybrid's on the slab, corrected to the named method on a cluster that is cut from it, and so isn't independent of that hybrid's."], "members": [{"member": "F", "r²SCAN+rVV10": -0.44, "CCSD(T) on a cluster": -0.32, "HSE06-D3(BJ)": -0.32, "rev-vdW-DF2": -0.32, "RPBE": 0.08, "ωB97M-V on a cluster": -0.35}, {"member": "Cl", "r²SCAN+rVV10": -0.21, "CCSD(T) on a cluster": -0.22, "HSE06-D3(BJ)": -0.23, "rev-vdW-DF2": -0.21, "RPBE": 0.06, "ωB97M-V on a cluster": -0.22}], "agreement": {"margin": 0.03, "all methods but CCSD(T) on a cluster and RPBE and ωB97M-V on a cluster": {"on_each_member's_sign": {"agree": 2, "disagree": 0}, "on_each_pair's_order": {"agree": 1, "disagree": 0}}, "all methods": {"on_each_member's_sign": {"agree": 0, "disagree": 2}, "on_each_pair's_order": {"agree": 0, "disagree": 0, "too_close_to_tell": 1}}, "HSE06-D3(BJ) against r²SCAN+rVV10": {"on_each_member's_sign": {"agree": 2, "disagree": 0}, "on_each_pair's_order": {"agree": 1, "disagree": 0}, "mean_difference": 0.05, "mean_absolute_difference_as_percent_of_the_mean_size": 21.5, "mean_absolute_difference_in_changes_between_members_as_percent_of_their_mean_size": 60.9}, "rev-vdW-DF2 against r²SCAN+rVV10": {"on_each_member's_sign": {"agree": 2, "disagree": 0}, "on_each_pair's_order": {"agree": 1, "disagree": 0}, "mean_difference": 0.06, "mean_absolute_difference_as_percent_of_the_mean_size": 18.5, "mean_absolute_difference_in_changes_between_members_as_percent_of_their_mean_size": 52.2}, "CCSD(T) on a cluster against r²SCAN+rVV10": {"on_each_member's_sign": {"agree": 2, "disagree": 0}, "on_each_pair's_order": {"agree": 1, "disagree": 0}, "mean_difference": 0.055, "mean_absolute_difference_as_percent_of_the_mean_size": 20.0, "mean_absolute_difference_in_changes_between_members_as_percent_of_their_mean_size": 56.5}, "RPBE against r²SCAN+rVV10": {"on_each_member's_sign": {"agree": 0, "disagree": 2}, "on_each_pair's_order": {"agree": 0, "disagree": 0, "too_close_to_tell": 1}, "mean_difference": 0.395, "mean_absolute_difference_as_percent_of_the_mean_size": 121.5, "mean_absolute_difference_in_changes_between_members_as_percent_of_their_mean_size": 108.7}, "ωB97M-V on a cluster against r²SCAN+rVV10": {"on_each_member's_sign": {"agree": 2, "disagree": 0}, "on_each_pair's_order": {"agree": 1, "disagree": 0}, "mean_difference": 0.04, "mean_absolute_difference_as_percent_of_the_mean_size": 15.4, "mean_absolute_difference_in_changes_between_members_as_percent_of_their_mean_size": 43.5}}}, {"quantity": "the reaction energy, in eV", "methods_and_checks": ["Plane-wave PAW DFT on slabs in VASP 6.6.1, with no zero-point terms. A learned potential proposed the structures, r²SCAN+rVV10 converged them, and any other method is a single point on those. Where 17 saddles from the same search were set against experiments, mostly for small molecules on silicon and metals, r²SCAN+rVV10's energy from the gas was off by 0.38 eV on average (70% of their mean size), and too low in 16. Against seven measured activation energies of eliminations from silanes, halodisilanes and germanes in the gas, r²SCAN+rVV10 with zero-point terms was off by 0.18 eV on average (8%), and missed our mark on the changes between like reactions (0.28 eV off, or about 100% of their mean size). On those molecules ωB97M-V (7%) and CCSD(T) (5%) met our marks. The highest step of one atom's removal didn't predict the measured activation energies of eight whole etches of Si and SiO₂, and missed our mark. Three of those, all by halogens or their atoms, had a stage for which no path to a stable product was found, and the other five were off by 0.8 eV on average (about 80%). These checks, and any counts of repeated searches, are from calculations in our DFT code, another code. The quickest 26 of 28 steps that were searched afresh in both codes had the same sort of outcome, though in one a search found only a part of the path. Their r²SCAN+rVV10 barriers and other energies differed by a mean 0.018 eV (under 2%), and by at most 0.05 eV but for two reaction energies (0.13 and 0.28 eV), whose searches probably found different products. The other 2 weren't compared. RPBE has no dispersion term, so can put a state that dispersion binds, as it does a large adsorbed molecule, far too high. The methods' agreement is therefore also counted without it. A value “on a cluster” is a hybrid's on the slab, corrected to the named method on a cluster that is cut from it, and so isn't independent of that hybrid's."], "members": [{"member": "F", "note": "It's to the lowest product found. The path's own is -0.08 eV in r²SCAN+rVV10.", "r²SCAN+rVV10": -0.18, "HSE06-D3(BJ)": -0.14, "rev-vdW-DF2": -0.21, "RPBE": -0.56}, {"member": "Cl", "note": "It's to the lowest product found. The path's own is +0.47 eV in r²SCAN+rVV10.", "r²SCAN+rVV10": 0.4, "HSE06-D3(BJ)": 0.44, "rev-vdW-DF2": 0.35, "RPBE": -0.55}], "agreement": {"margin": 0.03, "all methods but RPBE": {"on_each_member's_sign": {"agree": 2, "disagree": 0}, "on_each_pair's_order": {"agree": 1, "disagree": 0}}, "all methods": {"on_each_member's_sign": {"agree": 1, "disagree": 1}, "on_each_pair's_order": {"agree": 0, "disagree": 0, "too_close_to_tell": 1}}, "HSE06-D3(BJ) against r²SCAN+rVV10": {"on_each_member's_sign": {"agree": 2, "disagree": 0}, "on_each_pair's_order": {"agree": 1, "disagree": 0}, "mean_difference": 0.04, "mean_absolute_difference_as_percent_of_the_mean_size": 13.8, "mean_absolute_difference_in_changes_between_members_as_percent_of_their_mean_size": 0.0}, "rev-vdW-DF2 against r²SCAN+rVV10": {"on_each_member's_sign": {"agree": 2, "disagree": 0}, "on_each_pair's_order": {"agree": 1, "disagree": 0}, "mean_difference": -0.04, "mean_absolute_difference_as_percent_of_the_mean_size": 13.8, "mean_absolute_difference_in_changes_between_members_as_percent_of_their_mean_size": 3.4}, "RPBE against r²SCAN+rVV10": {"on_each_member's_sign": {"agree": 1, "disagree": 1}, "on_each_pair's_order": {"agree": 0, "disagree": 0, "too_close_to_tell": 1}, "mean_difference": -0.665, "mean_absolute_difference_as_percent_of_the_mean_size": 229.3, "mean_absolute_difference_in_changes_between_members_as_percent_of_their_mean_size": 98.3}}}]}